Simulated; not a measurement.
{"formula": "Sc2(CN2)3", "space_group": "R-3c", "property": "point defect", "of": {"defect": "Al on Sc's site"}, "method": {"name": "DD-RSH-CAM supercell at one k-point, with the atoms held where r²SCAN left them after a search in PBEsol, and corrected for its size", "program": "VASP 6.6.1, with our DFT code for the band gap and the permittivities, and pydefect 0.10.1 for the correction"}, "notes": ["Charges from +2 to −2 were calculated, in a supercell of 66 atoms whose images lie 10.2 Å apart. There, at one mean-value k-point, away from Γ, VASP relaxed 15 defect structures with PBEsol, and then, with r²SCAN, the best at each charge that the defect held. A relaxation stops, often at its first step in the second functional, once it is predicted to gain under 4 meV more in the first or 8 meV in the second, and that gain is counted. One that runs out of steps may have up to 50 meV left. The size correction (after Kumagai and Oba) uses a static permittivity of 7.6 to 18.4 by axis.", "An electron that might trap itself beside it wasn't sought. Only the nearest neighbours are listed, so longer bonds may be left out.", "The remaining notes are on the crystal's structure and ground state.", "The gap in r²SCAN is typically 20 to 30% too narrow, by our tests."], "values": {"host_band_gap_eV": 5.98, "stable_charges": [1, 0], "transition_levels": [{"charges": "+1/0", "above_valence_band_eV": 0.88, "below_conduction_band_eV": 5.1}]}, "structure": {"cell": {"a": 5.958, "c": 28.96}, "sites": [["Sc", "12c", 0, 0, 0.1649], ["C", "18e", 0.3026, 0, 0.25], ["N", "36f", 0.0011, 0.4021, 0.957]], "relaxed_in": "r²SCAN", "starting_structure": "a calculated one from the Materials Project"}, "ground_state": {"method": "r²SCAN", "program": "our DFT code", "energy_above_hull_meV_per_atom": 0, "magnetic_order": "none"}, "notes_on_the_results": {"notes": ["VASP then ran DD-RSH-CAM on two of the defect's structures and on the perfect cell, with the atoms held. Those are the states that were stable in r²SCAN or might become so, and the hybrid hasn't tested any other charge. The valence-band top is the perfect cell's highest level, moved by r²SCAN's step from its k-point to the true top, and the gap of 6.0 eV is DD-RSH-CAM's by our DFT code. DD-RSH-CAM's share of exact exchange falls from 100% at short range to 23% at long range, which is the inverse of the crystal's electronic permittivity, and is half way between at 0.4 Å.", "As the Fermi level rises through the gap, the defect's charge goes from +1 to 0. (+1/0) lies 0.88 eV above the valence-band top and 5.10 eV below the conduction-band bottom. No negative state was found to be stable in the gap.", "Counting from the valence-band top, the study from r²SCAN's energies, in HSE06's gap of 4.7 eV, has (+1/0) at 0.62 eV. That puts (+1/0) 4.05 eV below HSE06's conduction-band bottom. That study's energy at a charge of +1 isn't plain r²SCAN's, whose self-interaction tends to spread a carrier. The trapped hole's energy is taken from its orbital, as calculated in the same structure without that carrier.", "At a charge of 0, it has 6 N at 2.00 to 2.07 Å, where Sc had 6 N at 2.18 to 2.23 Å. At a charge of +1, with one unpaired electron and 73% of the atoms' spin on two N, it has 6 N at 1.98 to 2.09 Å, where Sc had 6 N at 2.18 to 2.23 Å.", "With self-interaction taken out, the study in r²SCAN traps a hole 0.62 eV from the valence-band top, at a charge of +1. Methods can differ by half an eV or more on such a carrier, even on one structure."], "on_the_method": {"known_error": "This sort of defect wasn't checked systematically, but donors' levels deeper than 0.1 eV were 0.4 eV from measured ones on average, and anion vacancies' 0.2 eV."}}, "run_times": {"this_property": ["Our DFT code, r²SCAN DFPT permittivity and Born charges with their ground state (22 atoms, 32 k-points, further k-points of its own for the field's response): 14 s on 16 vCPUs (AMD EPYC).", "Our DFT code, RPA@r²SCAN dielectric matrix at one q-point with its ground state (22 atoms, 4 k-points, 1,238 empty bands, 150 eV screening cutoff): 23 s on 16 vCPUs (AMD EPYC).", "Our DFT code, DD-RSH-CAM single point (22 atoms, 25 k-points): 26 s on 16 vCPUs (AMD EPYC).", "Our DFT code, DD-RSH-CAM's screened stand-in single point with band energies (22 atoms, 25 k-points, bands at 6 k-points): 1.9 min on 16 vCPUs (AMD EPYC).", "Our DFT code, r²SCAN single point (22 atoms, 32 k-points): 6 s on 4 vCPUs (AMD EPYC 9R45).", "Our DFT code, HSE06 single point with band energies (22 atoms, 25 k-points, bands at 6 k-points): 93 s on 16 vCPUs (AMD EPYC).", "Our DFT code, r²SCAN single point with band energies (22 atoms, 64 k-points, bands at 4 k-points): 9 s on 4 vCPUs (AMD EPYC).", "Our DFT code, r²SCAN DFPT Γ-point phonons, permittivity and Born charges with their ground state (22 atoms, 32 k-points, further k-points of its own for the field's response): 82 s on 4 vCPUs (Intel Xeon 6975P-C).", "pydefect, finite-size charge corrections, 17 runs: 2 to 6 s each on 4 vCPUs (AMD EPYC), summing to 54 s.", "Its runs, timed or not, include those on the perfect crystal, and the semilocal search for the defect's structures."]}}